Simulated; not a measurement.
{"formula": "Sc2Cr2C3", "space_group": "C2/m", "property": "optical response and colour of a metal", "method": {"name": "r²SCAN", "program": "dft", "known_error": "In our tests on 21 metals, its reflectance near 633 nm missed the measured one by 4 percentage points in the median, but by 19 to 28 in copper, TiN and AuAl₂, and in an earlier test by 38 in VN."}, "notes": ["The spectrum is that of independent particles, without local fields or spin–orbit coupling. The free electrons' damping isn't calculated, but taken as 0.1 eV. The transitions between bands are smeared by 0.1 eV, and their lifetimes, which would smooth peaks and dips, are left out.", "A reflectance is a flat surface's at normal incidence, and the colour is that of its mirror reflection in daylight. They and ε are means over polarisations. The film is free-standing and has that mean ε, and the sunlight is AM1.5G. The sphere is far smaller than the wavelength, and a value for a range is a mean over photon energy.", "These are the figures of the magnetic order that is given, and can change much with that order. The plasma energy and colour can be far off if the moments are false.", "The lowest plasmon is taken as the first energy at which ε₁ rises through zero with an ε₂ under 2, or under 5 if that zero is sharp. The strongest peak of energy loss can lie far higher. Over 8 eV ε₁ often grazes zero, so the plasmon can be many eV wide, and another zero could have counted. Its energy hasn't been tested against measurement.", "The remaining notes are on the crystal's structure and ground state.", "r²SCAN puts the magnetic metals Cr, Fe and Co too low in energy beside many of their compounds, so one that has been made can seem unstable, most of all where that element is among its competing phases."], "caution": "The crystal's structure or ground state is in some doubt; see the notes after the results.", "structure": {"cell": {"a": 10.368, "b": 3.165, "c": 5.273, "beta": 108.33}, "sites": [["Sc", "4i", 0.386, 0, 0.6867], ["Cr", "4i", 0.1508, 0, 0.8767], ["C", "2a", 0, 0, 0], ["C", "4i", 0.2773, 0, 0.2453]], "relaxed_in": "r²SCAN", "starting_structure": "a calculated one, made by putting other elements into a structure from the Materials Project or the Crystallography Open Database and relaxing it with the learned potential PET-OMat"}, "values": {"unscreened_plasma_energy_of_free_electrons_eV": 2.06, "least_unscreened_plasma_energy_over_polarisations_eV": 1.48, "polarisation_of_plasmon_and_onset": "in the direction in which the crystal conducts best", "lowest_plasmon_eV": 12.06, "interband_onset_eV": null, "reflectance_percent": {"450 nm": 43, "550 nm": 50, "633 nm": 48, "650 nm": 47}, "permittivity_at_633_nm": {"ε1": 7.7, "ε2": 18}, "interband_ε2": {"0.5 eV": 50, "0.75 eV": 40, "1 eV": 29, "1.25 eV": 24, "1.5 eV": 18, "2 eV": 18, "3 eV": 11, "5 eV": 10}, "colour_CIELAB": {"L*": 76, "a*": -3, "b*": 6, "C*": 7}, "sunlight_absorbed_by_an_opaque_piece_percent": 49, "daylight_through_a_10_nm_film_percent": 24, "width_of_hyperbolic_range_eV": 0.0, "absorption_of_a_small_sphere_in_water_um2_per_um3": {"400 to 700 nm": 16, "700 to 1350 nm": 5.8}, "mean_interband_ε2_from_800_to_2500_nm": 31}, "ground_state": {"method": "r²SCAN", "program": "dft", "energy_above_hull_meV_per_atom": 29, "magnetic_order": "antiferromagnetic", "kind_of_order_is_decided_in_this_method": false}, "notes_on_the_results": {"notes": ["The free electrons' plasma energy is 2.06 eV (2.5 at 33° from a, 2.0 along b and 1.5 at 52° from c). The plasmon is given for light polarised in the direction in which the crystal conducts best. That polarisation's ε₁ first rises through zero at 0.93 eV, but with an ε₂ of 27 that is too damped to count as a plasmon. The lowest zero that is sharp, or has little loss, is the plasmon at 12.06 eV.", "For light polarised in the direction in which the crystal conducts best, the ε₂ of the transitions between bands is already over 1 at 0.3 eV, the lowest energy that is looked at, so no onset is given. A clear window, in which it stays under 1 just above the plasmon, is looked for only where the plasmon lies under 5 eV.", "At 633 nm, by axis, ε is −0.33 + 16i at 37° from c, 9.2 + 18i along b and 14 + 20i at 18° from a. Depending on the polarisation, the reflectance runs from 47 to 49%, a contrast of 2 points.", "The absorption of a small sphere of it in water has no strong, clear peak between 0.5 and 5 eV, but rises to 46 μm² per μm³ by 5 eV. The sphere's plasmon needs ε₁ near −3.5 and a small ε₂.", "From 1.87 eV to 3.29 eV, ε₁ is negative for one polarisation and positive for another, and that is the widest of several such stretches. But to count as hyperbolic it has to be larger in size than ε₂ in both, and no such range is 0.05 eV wide. Within that stretch it comes nearest at 3.00 eV, where ε is −3.0 + 14i along a and 3.2 + 6.6i perpendicular to the ab plane.", "The remaining notes are on the crystal's structure and ground state.", "The crystal lies 29 meV per atom above another structure of this formula, one built by analogy with a form of Sc₂V₂C₃, in space group C2/m too but with its atoms arranged differently.", "The magnetic order is undecided, since the lowest states are too close to rank with confidence. DFT often gives a metal weak moments that the real one lacks, so this one's may not be real."]}, "run_times": {"this_property": ["r²SCAN single point with independent-particle optics (7 atoms, 1,120 k-points, 48 empty bands, k·p interpolation between the k-points, spin-polarised): 16 min on 16 vCPUs (AMD EPYC)."]}}